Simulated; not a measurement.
{"formula": "Sr2Pt4InSb3", "space_group": "P-4m2", "property": "Bader charges", "method": {"name": "r²SCAN, with Bader's analysis of the density", "program": "our DFT code", "known_error": "In our tests on over 100 crystals, our DFT code's and VASP's mean charges of an element differed by 0.01 e in the median, and by about 0.3 e at most, in perchlorates, where our DFT code's match a calculation with all the electrons."}, "notes": ["Sites are numbered by element in the order of the structure's list, and are given only where an element's atoms differ by 0.05 e or more.", "A Bader charge is not an oxidation state: in a salt it's usually smaller, and in an alloy it also counts how the atoms share the space.", "Our own script averages the atoms' charges, and gives any maximum of the density on a bond between two like atoms of a non-metal or metalloid to those atoms.", "Electrons between the atoms, as in an electride, count as an atom's unless the density has a maximum there.", "The values leave out spin–orbit coupling."], "values": {"mean_charges_e": {"Sr": 1.45, "Pt": -1.1, "In": 0.58, "Sb": 0.31}, "charges_of_unlike_sites_e": {"Pt1": -0.91, "Pt2": -0.92, "Pt3": -1.29, "Sb1": 0.25, "Sb2": 0.35}, "mean_basin_volumes_Å3": {"Sr": 19.1, "Pt": 26.1, "In": 19.8, "Sb": 23.1}}, "structure": {"cell": {"a": 4.648, "c": 10.713}, "sites": [["Sr", "2g", 0, 0.5, 0.2416], ["Pt", "1a", 0, 0, 0], ["Pt", "1b", 0.5, 0.5, 0], ["Pt", "2g", 0, 0.5, 0.6287], ["In", "1c", 0.5, 0.5, 0.5], ["Sb", "1d", 0, 0, 0.5], ["Sb", "2g", 0, 0.5, 0.874]], "relaxed_in": "r²SCAN", "starting_structure": "a calculated one from the Alexandria database"}, "ground_state": {"method": "r²SCAN", "program": "our DFT code", "energy_above_hull_meV_per_atom": 18, "magnetic_order": "none"}, "run_times": {"this_property": ["Our DFT code, r²SCAN single point with Bader charges (10 atoms, 384 k-points): 42 s on 4 vCPUs (AMD EPYC)."]}}